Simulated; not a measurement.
{"formula": "Ba2SnS4", "space_group": "Ama2", "property": "Raman spectrum", "method": {"name": "harmonic modes at Γ, from force constants by displacements in r²SCAN+rVV10, and Born charges and Raman tensors by perturbation theory in r²SCAN, with Placzek's formula for a powder's areas at 532 nm and 300 K, off resonance", "program": "The DFT code, with our own scripts for the modes, their symmetries and their areas", "known_error": "In our tests on 40 insulators, half of 110 measured Raman lines were met within 1.4%, and nine in ten within 7%; the line of largest area was the one that is measured strongest in 8 of 10 crystals (whose spectra we took from memory), and no efficiency was set against a measured one."}, "notes": ["Strongest means of largest area. Widths aren't calculated, and a narrow line may stand taller.", "Only a few kinds of bond are examined in naming a mode's motion, so it may also stretch others.", "Stability away from Γ wasn't calculated.", "The values leave out spin–orbit coupling.", "The remaining notes are on the crystal's structure and ground state.", "The gap in r²SCAN+rVV10 is typically 20 to 30% too narrow, by our tests."], "caution": "Some of these results are doubtful; see the notes after them.", "values": {"lines_allowed_by_symmetry": 39, "strongest_line_cm-1": 330, "strongest_line_percent_of_area": 45, "strongest_line_efficiency_1e-9_per_cm_per_sr": 1300, "total_efficiency_1e-9_per_cm_per_sr": 2900, "lines": [{"frequency_cm-1": 42, "symmetry": "A2", "area_percent_of_strongest": null, "kinetic_energy_and_motion": "Ba 90%"}, {"frequency_cm-1": 50, "symmetry": "B1", "area_percent_of_strongest": null, "kinetic_energy_and_motion": "Ba 76%"}, {"frequency_cm-1": 54, "symmetry": "A2", "area_percent_of_strongest": 2, "kinetic_energy_and_motion": "Ba 91%"}, {"frequency_cm-1": 57, "symmetry": "A1", "area_percent_of_strongest": 3, "kinetic_energy_and_motion": "Ba 68%, Sn 17%, S 15%"}, {"frequency_cm-1": 58, "symmetry": "B2", "area_percent_of_strongest": "<1", "kinetic_energy_and_motion": "Ba 40%, Sn 37%, S 23%; shifts SnS₄ groups"}, {"frequency_cm-1": 63, "symmetry": "A1", "area_percent_of_strongest": 8, "kinetic_energy_and_motion": "Ba 41%, Sn 37%, S 22%"}, {"frequency_cm-1": 68, "symmetry": "B2", "area_percent_of_strongest": 3, "kinetic_energy_and_motion": "Ba 68%, S 16%, Sn 16%"}, {"frequency_cm-1": 74, "symmetry": "B1", "area_percent_of_strongest": "<1", "kinetic_energy_and_motion": "Ba 91%"}, {"frequency_cm-1": 82, "symmetry": "A2", "area_percent_of_strongest": "<1", "kinetic_energy_and_motion": "Sn 72%, S 27%; shifts SnS₄ groups"}, {"frequency_cm-1": 86, "symmetry": "A1", "area_percent_of_strongest": "<1", "kinetic_energy_and_motion": "Ba 69%, S 21%"}, {"frequency_cm-1": 88, "symmetry": "B2", "area_percent_of_strongest": "<1", "kinetic_energy_and_motion": "Ba 77%"}, {"frequency_cm-1": 102, "symmetry": "B1", "area_percent_of_strongest": 2, "kinetic_energy_and_motion": "Ba 48%, Sn 35%, S 17%"}, {"frequency_cm-1": 116, "symmetry": "A1", "area_percent_of_strongest": "<1", "kinetic_energy_and_motion": "Ba 51%, Sn 32%, S 17%"}, {"frequency_cm-1": 119, "symmetry": "B2", "area_percent_of_strongest": 2, "kinetic_energy_and_motion": "Ba 69%, Sn 17%"}, {"frequency_cm-1": 126, "symmetry": "B2", "area_percent_of_strongest": "<1", "kinetic_energy_and_motion": "Ba 70%, Sn 20%"}, {"frequency_cm-1": 131, "symmetry": "B1", "area_percent_of_strongest": 6, "kinetic_energy_and_motion": "S 93%; turns SnS₄ groups"}, {"frequency_cm-1": 138, "symmetry": "A2", "area_percent_of_strongest": "<1", "kinetic_energy_and_motion": "S 93%; turns SnS₄ groups"}, {"frequency_cm-1": 148, "symmetry": "A2", "area_percent_of_strongest": 4, "kinetic_energy_and_motion": "S 97%; turns SnS₄ groups"}, {"frequency_cm-1": 151, "symmetry": "B2", "area_percent_of_strongest": 3, "kinetic_energy_and_motion": "S 81%"}, {"frequency_cm-1": 152, "symmetry": "A1", "area_percent_of_strongest": 3, "kinetic_energy_and_motion": "S 77%, Sn 17%"}, {"frequency_cm-1": 158, "symmetry": "B1", "area_percent_of_strongest": "<1", "kinetic_energy_and_motion": "S 90%; turns SnS₄ groups"}, {"frequency_cm-1": 171, "symmetry": "B1", "area_percent_of_strongest": 7, "kinetic_energy_and_motion": "S 91%; bends SnS₄ groups"}, {"frequency_cm-1": 174, "symmetry": "B2", "area_percent_of_strongest": 7, "kinetic_energy_and_motion": "S 88%; bends SnS₄ groups"}, {"frequency_cm-1": 175, "symmetry": "A1", "area_percent_of_strongest": 11, "kinetic_energy_and_motion": "S 90%; bends SnS₄ groups"}, {"frequency_cm-1": 182, "symmetry": "A2", "area_percent_of_strongest": "<1", "kinetic_energy_and_motion": "S 91%; bends SnS₄ groups"}, {"frequency_cm-1": 183, "symmetry": "A1", "area_percent_of_strongest": 5, "kinetic_energy_and_motion": "S 83%; bends SnS₄ groups"}, {"frequency_cm-1": 194, "symmetry": "B2", "area_percent_of_strongest": 2, "kinetic_energy_and_motion": "S 90%; bends SnS₄ groups"}, {"frequency_cm-1": 228, "symmetry": "B1", "area_percent_of_strongest": 1, "kinetic_energy_and_motion": "S 82%; bends SnS₄ groups"}, {"frequency_cm-1": 235, "symmetry": "A2", "area_percent_of_strongest": 3, "kinetic_energy_and_motion": "S 98%; bends SnS₄ groups"}, {"frequency_cm-1": 246, "symmetry": "A1", "area_percent_of_strongest": 1, "kinetic_energy_and_motion": "S 90%; bends SnS₄ groups"}, {"frequency_cm-1": 248, "symmetry": "B2", "area_percent_of_strongest": 1, "kinetic_energy_and_motion": "S 89%; bends SnS₄ groups"}, {"frequency_cm-1": 314, "symmetry": "A1", "area_percent_of_strongest": 13, "kinetic_energy_and_motion": "S 81%, Sn 19%; stretches Sn–S antisymmetrically"}, {"frequency_cm-1": 315, "symmetry": "B2", "area_percent_of_strongest": 5, "kinetic_energy_and_motion": "S 83%, Sn 17%; stretches Sn–S"}, {"frequency_cm-1": 330, "symmetry": "A1", "area_percent_of_strongest": 100, "kinetic_energy_and_motion": "S 97%; stretches Sn–S"}, {"frequency_cm-1": 337, "symmetry": "B2", "area_percent_of_strongest": 5, "kinetic_energy_and_motion": "S 96%; stretches Sn–S"}, {"frequency_cm-1": 340, "symmetry": "B1", "area_percent_of_strongest": 5, "kinetic_energy_and_motion": "S 80%, Sn 20%; stretches Sn–S antisymmetrically"}, {"frequency_cm-1": 349, "symmetry": "A2", "area_percent_of_strongest": "<1", "kinetic_energy_and_motion": "S 75%, Sn 24%; stretches Sn–S antisymmetrically"}, {"frequency_cm-1": 350, "symmetry": "B2", "area_percent_of_strongest": 9, "kinetic_energy_and_motion": "S 77%, Sn 23%; stretches Sn–S antisymmetrically"}, {"frequency_cm-1": 351, "symmetry": "A1", "area_percent_of_strongest": 8, "kinetic_energy_and_motion": "S 81%, Sn 19%; stretches Sn–S antisymmetrically"}], "optical_modes_by_where_symmetry_allows_them": {"Raman": "8A2", "Raman and infrared": "11A1 + 8B1 + 12B2"}, "mean_electronic_permittivity": 4.71}, "structure": {"cell": {"a": 10.34, "b": 10.694, "c": 7.582}, "sites": [["Ba", "4a", 0, 0, 0], ["Ba", "4b", 0.25, 0.1885, 0.4589], ["Sn", "4b", 0.25, 0.2795, 0.9715], ["S", "4b", 0.25, 0.0791, 0.8226], ["S", "4b", 0.25, 0.4335, 0.7413], ["S", "8c", 0.0591, 0.2819, 0.1529]], "relaxed_in": "r²SCAN+rVV10", "starting_structure": "a calculated one from the Open Quantum Materials Database"}, "ground_state": {"method": "r²SCAN+rVV10", "program": "dft", "energy_above_hull_meV_per_atom": 13, "magnetic_order": "none"}, "notes_on_the_results": {"notes": ["Its lines under 50 cm⁻¹ aren't counted among the strongest, in the shares or in the efficiencies. They lie close to the laser's own line, and their areas go nearly as the inverse square of an unsure frequency. As calculated, and in percent of the strongest line above 50 cm⁻¹, those areas are 1 at 42 and under 1 at 50 cm⁻¹.", "In the vibration at 330 cm⁻¹, with the largest move of an atom taken as 0.1 Å, the first-order changes of length include +0.02 to +0.11 Å for Sn–S (2.40 to 2.42 Å long, and changing most at 2.41) and −0.06 to +0.02 Å for Ba–S (3.00 to 3.57 Å long, and changing most at 3.53).", "For the three strongest lines above 50 cm⁻¹, the sites with at least 15% of the kinetic energy are: S3 (77%) and S2 (17%) in the A1 line at 330 cm⁻¹; S1 (78%) and Sn (19%) in the A1 line at 314 cm⁻¹; S2 (52%) and S3 (38%) in the A1 line at 175 cm⁻¹. An element's sites are numbered in the structure's order.", "With a least direct gap of only 2.96 eV in r²SCAN+rVV10, the Raman strengths are rough, and in our test a gap of 1.2 eV gave ZnO the wrong strongest line. They grow fast as a gap narrows, so any error in the gap shows in them, and a laser of 2.33 eV that is near the real gap, or above it, gives other strengths, by resonance.", "Polar modes are given at their transverse frequencies, with only the Raman area that is scattered within about 15 cm⁻¹ of those. Their longitudinal and oblique waves scatter at other frequencies, up to 367 cm⁻¹, and are left out of the lines, the total and the shares.", "The remaining notes are on the crystal's structure and ground state.", "The crystal lies 13 meV per atom above another structure of this formula, one from the Materials Project in space group P2_1/c."]}, "run_times": {"this_property": ["r²SCAN+rVV10 finite-difference Γ-point phonons with their ground state (14 atoms, 48 k-points): 2.8 min on 16 vCPUs (Intel Xeon).", "r²SCAN DFPT permittivity and Born charges with their ground state (14 atoms, 48 k-points, further k-points of its own for the field's response): 28 s on 16 vCPUs (Intel Xeon).", "r²SCAN DFPT Raman tensors and χ⁽²⁾ with their ground state (14 atoms, 48 k-points, further k-points of its own for the field's response): 4.2 min on 16 vCPUs (Intel Xeon).", "Together these used 2.0 vCPU-hours."]}}